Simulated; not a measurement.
{"formula": "YNi2Rh3", "space_group": "P6/mmm", "property": "Bader charges", "method": {"name": "r²SCAN, with Bader's analysis of the density", "program": "our DFT code", "known_error": "In our tests on over 100 crystals, our DFT code's and VASP's mean charges of an element differed by 0.01 e in the median, and by about 0.3 e at most, in perchlorates, where our DFT code's match a calculation with all the electrons."}, "notes": ["A Bader charge is not an oxidation state: in a salt it's usually smaller, and in an alloy it also counts how the atoms share the space.", "Our own script averages the atoms' charges, and gives any maximum of the density on a bond between two like atoms of a non-metal or metalloid to those atoms.", "Electrons between the atoms, as in an electride, count as an atom's unless the density has a maximum there."], "values": {"mean_charges_e": {"Y": 1.84, "Ni": -0.12, "Rh": -0.53}, "mean_basin_volumes_Å3": {"Y": 14.7, "Ni": 12.3, "Rh": 17.5}}, "structure": {"cell": {"a": 5.155, "c": 3.994}, "sites": [["Y", "1a", 0, 0, 0], ["Ni", "2c", "1/3", "2/3", 0], ["Rh", "3g", 0.5, 0, 0.5]], "relaxed_in": "r²SCAN", "starting_structure": "a calculated one from the Alexandria database"}, "ground_state": {"method": "r²SCAN", "program": "our DFT code", "energy_above_hull_meV_per_atom": 38, "magnetic_order": "none"}, "run_times": {"this_property": ["Our DFT code, r²SCAN single point with Bader charges (6 atoms, 1,300 k-points): 23 s on 4 vCPUs (AMD EPYC)."]}}